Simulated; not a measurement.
{"formula": "Y3Mg3CuAuAl", "space_group": "P-6", "property": "electric field gradients and quadrupole couplings", "method": {"name": "r²SCAN", "program": "dft", "known_error": "These runs use's own PAW data, which differ from the ground state's."}, "notes": ["The gradients are for atoms at rest. Vzz is the tensor's principal value of largest size. A coupling is the size of eQVzz/h, for the isotope's tabulated quadrupole moment Q (Stone, IAEA, INDC(NDS)-0833, 2021).", "Spin–orbit coupling is left out, which can move the gradients at and beside Au. In our tests it moved some heavy elements' by next to nothing, and Bi's in Bi₂Se₃ by over half."], "caution": "Some of these results are doubtful; see the notes after them.", "structure": {"cell": {"a": 7.685, "c": 3.981}, "sites": [["Y", "3j", 0.0123, 0.4144, 0], ["Mg", "3k", 0.2431, 0.2386, 0.5], ["Cu", "1a", 0, 0, 0], ["Au", "1d", "1/3", "2/3", 0.5], ["Al", "1f", "2/3", "1/3", 0.5]], "relaxed_in": "r²SCAN", "starting_structure": "a calculated one from the Open Quantum Materials Database"}, "values": {"sites": {"Y": {"Vzz_1e21_V_per_m2": 4.72, "asymmetry": 0.09}, "Mg": {"Vzz_1e21_V_per_m2": -0.19, "asymmetry": 0.94, "isotope": "25Mg", "quadrupole_coupling_size_MHz": 0.903, "highest_NQR_line_MHz": 0.241}, "Cu": {"Vzz_1e21_V_per_m2": 1.25, "asymmetry": 0.0, "isotope": "63Cu", "quadrupole_coupling_size_MHz": 6.63, "highest_NQR_line_MHz": 3.32}, "Au": {"Vzz_1e21_V_per_m2": 22.4, "asymmetry": 0.0, "Vzz_axis": "along c", "isotope": "197Au", "quadrupole_coupling_size_MHz": 296, "highest_NQR_line_MHz": 148}, "Al": {"Vzz_1e21_V_per_m2": 1.26, "asymmetry": 0.0, "isotope": "27Al", "quadrupole_coupling_size_MHz": 4.46, "highest_NQR_line_MHz": 1.34}}}, "ground_state": {"method": "r²SCAN", "program": "dft", "energy_above_hull_meV_per_atom": 9, "magnetic_order": "none"}, "notes_on_the_results": {"notes": ["By Löwdin's projections in the DFT code, Au's d orbitals hold 9.58 electrons, and dxy + dx²−y² − (dxz + dyz)/2 − dz² is +0.02, with z along the axis of Vzz. These counts move charge from anions to cations, so they compare only between sites with like neighbours, and to about 0.03 electron. A positive imbalance makes Vzz more positive, but uneven p orbitals, which aren't counted, often outweigh it.", "The gradient at Au is less sure than the known error says. Those of linear gold(I) were 11 to 38% too small, and those of square-planar gold(III) up to 1.9 mm/s off, most of all where the measured one is near zero.", "At Y, Mg, Cu and Al, a coarser mesh of k-points may change the gradient by up to a quarter, or by 0.04 × 10²¹ V/m² where it is small.", "Where the asymmetry is near 1, Vzz's sign and axis say little."]}, "run_times": {"this_property": ["r²SCAN single point with electric field gradients (9 atoms, 2,541 k-points): 3.1 min on 4 vCPUs (Intel Xeon).", "r²SCAN single point with electric field gradients on a coarser k-mesh as a check (9 atoms, 1,200 k-points): 1.9 min on 4 vCPUs (Intel Xeon).", "r²SCAN single point (9 atoms, 588 k-points): 32 s on 4 vCPUs (AMD EPYC).", "Together these used 22 vCPU-minutes."]}}